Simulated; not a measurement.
{"formula": "Na2Pd3O4", "space_group": "Immm", "property": "large polarons", "method": {"name": "r²SCAN, by Fröhlich's model and Feynman's solution of it, from the band masses, the Born charges and the vibrations at Γ", "program": "dft", "known_error": "In our tests on six simple semiconductors and halides, the electrons' coupling lay within 20% of the value that follows from measurements in five (listed by Devreese, arXiv:cond-mat/0004497) and was half of it in CuCl (whose measured phonon we took from memory), and holes, edges of d or f bands and compounds of Pb, Bi or Po weren't tested."}, "notes": ["Masses are in electron masses, at the polar phonons' energy from each band edge, and α is the Fröhlich coupling. The model leaves out short-range forces, which can trap a carrier whatever its α.", "Here k is in the reciprocal vectors of the cell that is given."], "caution": "Some of these results are doubtful; see the notes after them.", "structure": {"cell": {"a": 3.056, "b": 5.467, "c": 13.136}, "sites": [["Na", "4i", 0, 0, 0.2018], ["Pd", "2b", 0, 0.5, 0.5], ["Pd", "4j", 0.5, 0, 0.3932], ["O", "8l", 0, 0.2464, 0.3842]], "relaxed_in": "r²SCAN", "starting_structure": "a calculated one from the Materials Project"}, "values": {"electron_frohlich_coupling": 1.51, "electron_polaron_binding_meV": 66, "electron_polaron_mass_m_e": 3.0, "hole_frohlich_coupling": null, "hole_polaron_binding_meV": null, "hole_polaron_mass_m_e": null, "mean_longitudinal_polar_phonon_meV": 44}, "ground_state": {"method": "r²SCAN", "program": "dft", "energy_above_hull_meV_per_atom": 0, "magnetic_order": "none"}, "notes_on_the_results": {"notes": ["ε∞ is 7.84 and ε₀ is 11.2, and 1/ε∞ − 1/ε₀, as a mean over directions, is 0.0414. The longitudinal polar modes that screen most lie between 21 and 75 meV. One mean stands for them only roughly.", "Electrons, at a point near k = (0.47, 0, 0): the conductivity mass is 2.1, and α uses ⟨√m⟩² = 3.0. Summed over the polar modes, α is 1.51, and with a mean phonon of 43 meV the length √(ħ/2mω) is 5.4 Å. The polaron is bound by 66.0 meV, and its mass is 3.0. With the band's anisotropy, the coupling adds to the polaron's mass, to first order, as α = 2.04 would in a round band. By direction and band, the masses run from about 0.86 to 37 or more, so one mass stands for them only roughly. So heavy a carrier, with so short a length, may really be a small polaron, which this model doesn't describe. Another valley at a point near k = (0.28, 0.5, 0), 0.12 eV further from the gap, is left out.", "Holes, at the zone-boundary point k = (0.5, 0, 0.5): the conductivity mass is 0.82, and α uses ⟨√m⟩² = 1.4. Summed over the polar modes, α is 1.00, and with a mean phonon of 42 meV the length √(ħ/2mω) is 8.0 Å. The polaron is bound by 42.9 meV, and its mass is 1.1. With the band's anisotropy, the coupling adds to the polaron's mass, to first order, as α = 1.61 would in a round band. By direction and band, the masses run from about 0.30 to 35 or more, so one mass stands for them only roughly. The band is no ellipsoid, and by a rough estimate its warping could change the polaron's mass by over a fifth. None of these numbers for the holes counts as a value, since in some directions their band turns back short of the energy at which its mass is fitted, so that the fitted masses jump from one direction to the next.", "Each band within 0.12 eV of an edge is calculated out to 0.4 Å⁻¹ from it, and interpolated smoothly between the calculated directions. The conductivity mass is from the carriers' mean squared speed in those bands, by Boltzmann's weights. Their kT is set to two fifths of the phonons' energy, so that a parabolic band's current would be carried at that energy.", "For the coupling and the range of masses, a band is taken as a parabola in each direction, which understates α and the polaron's mass where it flattens further out. Where it doesn't reach the phonons' energy, the parabola is fitted where it comes nearest to that, and is rough. In the coupling, a split-off band counts by its Boltzmann factor at 300 K, or is left out if it's over 0.04 eV away and flat in some direction. A polaron's mass is the conductivity mass times the factor that Feynman's whole solution gives for the ellipsoid that best fits its band.", "With so narrow a calculated gap, ε∞ and a light band's mass can be far off, and the polarons' values with them.", "The remaining notes are on the crystal's structure and ground state.", "In our tests on compounds of Rh, Ir, Pd, Pt or Au with oxygen or a halogen, so narrow a gap in r²SCAN was typically 45 to 65% narrower than HSE06's, which may itself be too wide."]}, "run_times": {"this_property": ["r²SCAN DFPT Γ-point phonons, permittivity and Born charges with their ground state (9 atoms, 432 k-points, further k-points of its own for the field's response): 98 s on 16 vCPUs (Intel Xeon).", "r²SCAN single point with band energies, 6 runs (9 atoms, 200 k-points): from 6 s (bands at 1 k-point) to 12 s (bands at 105 k-points) on 4 vCPUs (Intel Xeon), summing to 54 s.", "r²SCAN single point with band energies (9 atoms, 200 k-points, bands at 338 k-points): 15 s on 4 vCPUs (Intel Xeon).", "Together these used 31 vCPU-minutes."]}}